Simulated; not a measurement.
{"formula": "LuY15O24", "space_group": "C2", "property": "band gap under pressure", "method": {"name": "r²SCAN, from cells of slightly less and more volume with the shape and atoms relaxed, at 0 K", "program": "dft", "known_error": "In our tests of r²SCAN on nine mostly stiff crystals without moments, the gap's dE/d ln V was on average 1.0 eV from the measured one and its dE/dP 7 meV per GPa, though a soft crystal's error per GPa can be many times that."}, "notes": ["The remaining notes are on the crystal's structure and ground state.", "The gap in r²SCAN is typically 20 to 30% too narrow, by our tests."], "structure": {"cell": {"a": 14.973, "b": 10.594, "c": 10.593, "beta": 134.95}, "sites": [["Lu", "2a", 0, 0.0005, 0], ["Y", "2a", 0, 0.4996, 0], ["Y", "2b", 0, 0.4345, 0.5], ["Y", "2b", 0, 0.9348, 0.5], ["Y", "4c", 0.0001, 0.2166, 0.2495], ["Y", "4c", 0.0008, 0.7181, 0.25], ["Y", "4c", 0.2169, 0.9677, 0.9676], ["Y", "4c", 0.218, 0.467, 0.4684], ["Y", "4c", 0.2496, 0.2166, 0.2816], ["Y", "4c", 0.2494, 0.7179, 0.2168], ["O", "4c", 0.0964, 0.8492, 0.9893], ["O", "4c", 0.0985, 0.0874, 0.7078], ["O", "4c", 0.0985, 0.3469, 0.2077], ["O", "4c", 0.0985, 0.5874, 0.4892], ["O", "4c", 0.1284, 0.0741, 0.2777], ["O", "4c", 0.1302, 0.358, 0.7821], ["O", "4c", 0.1298, 0.5773, 0.9779], ["O", "4c", 0.1301, 0.858, 0.479], ["O", "4c", 0.139, 0.1182, 0.0201], ["O", "4c", 0.1407, 0.315, 0.5203], ["O", "4c", 0.1413, 0.6185, 0.2615], ["O", "4c", 0.1411, 0.8153, 0.7622]], "relaxed_in": "r²SCAN", "starting_structure": "a guess, made by putting other elements into another crystal's structure, and relaxing or resizing it with learned potentials"}, "values": {"gap_slope_with_pressure_meV_per_GPa": 22.2, "gap_slope_with_log_volume_eV": -3.33, "least_direct_gap_slope_with_log_volume_eV": -3.47, "hydrostatic_bulk_modulus_GPa": 150}, "ground_state": {"method": "r²SCAN", "program": "dft", "energy_above_hull_meV_per_atom": 1, "band_gap_eV": 4.58, "magnetic_order": "none"}, "notes_on_the_results": {"notes": ["With 2% less and more volume (steps of 0.02 in ln V), and the shape and atoms relaxed, the pressure changes by +3.13 and −2.87 GPa, which is a bulk modulus of 150 GPa. Each 1% of volume changes a by 0.34%, b by 0.33% and c by 0.34%, and the angles too.", "The r²SCAN gap changes by +66 meV when squeezed and by −67 meV when stretched, so dE/d ln V is −3.33 eV and dE/dP is 22.2 meV per GPa.", "The least direct gap changes by +68 meV when squeezed and by −70 meV when stretched, so its dE/d ln V is −3.47 eV and its dE/dP is 23.2 meV per GPa."]}, "run_times": {"this_property": ["r²SCAN relaxation in a fixed cell, 7 runs (40 atoms, 4×4×4 k-mesh): from 54 s (2 steps) to 1.9 min (4 steps) on 16 vCPUs (AMD EPYC), summing to 9.4 min.", "r²SCAN single point with band energies, 3 runs (40 atoms, 24 k-points, bands at 14 k-points): 24 to 25 s each on 16 vCPUs (AMD EPYC), summing to 74 s.", "Together these used 2.8 vCPU-hours."]}}